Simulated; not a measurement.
{"formula": "BaSO4", "space_group": "P2_1/c", "property": "Bader charges", "method": {"name": "r²SCAN, with Bader's analysis of the density", "program": "our DFT code", "known_error": "In our tests on over 100 crystals, our DFT code's and VASP's mean charges of an element differed by 0.01 e in the median, and by about 0.3 e at most, in perchlorates, where our DFT code's match a calculation with all the electrons."}, "notes": ["A Bader charge is not an oxidation state: in a salt it's usually smaller, and in an alloy it also counts how the atoms share the space.", "Our own script averages the atoms' charges, and gives any maximum of the density on a bond between two like atoms of a non-metal or metalloid to those atoms.", "The remaining notes are on the crystal's structure and ground state.", "The gap in r²SCAN is typically 20 to 30% too narrow, by our tests."], "values": {"mean_charges_e": {"Ba": 1.72, "S": 4.07, "O": -1.45}, "mean_basin_volumes_Å3": {"Ba": 23.7, "S": 3.5, "O": 16.1}}, "structure": {"cell": {"a": 6.929, "b": 7.49, "c": 8.909, "beta": 127.6}, "sites": [["Ba", "4e", 0.1837, 0.166, 0.2824], ["S", "4e", 0.2951, 0.6729, 0.1885], ["O", "4e", 0.1184, 0.6765, 0.6239], ["O", "4e", 0.2116, 0.5243, 0.2447], ["O", "4e", 0.2991, 0.6226, 0.0294], ["O", "4e", 0.4567, 0.229, 0.151]], "relaxed_in": "r²SCAN", "starting_structure": "a calculated one from the Alexandria database"}, "ground_state": {"method": "r²SCAN", "program": "our DFT code", "energy_above_hull_meV_per_atom": 22, "magnetic_order": "none"}, "notes_on_the_results": {"notes": ["The remaining notes are on the crystal's structure and ground state.", "The crystal lies 22 meV per atom above another structure of this formula, a measured one (COD 8107510) in space group Pnma."]}, "run_times": {"this_property": ["Our DFT code, r²SCAN single point with Bader charges (24 atoms, 120 k-points): 16 s on 16 vCPUs (AMD EPYC)."]}}